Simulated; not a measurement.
{"formula": "CuInO2", "space_group": "R-3m", "property": "the optical frequencies, with the atoms that move in each", "method": {"name": "lattice dynamics at Γ, starting from the crystal as relaxed in optB88-vdW", "program": "VASP 6.6.1", "run_in": "optB88-vdW", "as_run": ["VASP calculated the vibrations at Γ from displacements in optB88-vdW, for the relaxed crystal."], "in_general": "The harmonic frequencies at the zone centre of the primitive cell are calculated in the ground state's own method and magnetic order, for a metal or an insulator. They leave out the longitudinal shift, anharmonicity and the rest of the zone, so they can't show that a crystal is stable. Against 15 or more crystals' measurements, r²SCAN's and HSE06's highest frequency was typically 2 or 3% off, more if soft. Our DFT code gives the force constants, or VASP the forces on displaced atoms, from which our own scripts take them. The scripts impose the crystal's symmetry and the acoustic sum rule, and find the modes."}, "notes": ["VASP calculated the vibrations at Γ from displacements in optB88-vdW, for the relaxed crystal."], "structure": {"cell": {"a": 3.337, "c": 17.488}, "sites": [["Cu", "3a", 0, 0, 0], ["In", "3b", 0, 0, 0.5], ["O", "6c", 0, 0, 0.1055]], "relaxed_in": "optB88-vdW", "starting_structure": "a measured one from the Crystallography Open Database"}, "values": {"lowest_optical_vibration_at_Γ_in_cm⁻¹": 122, "highest_vibration_at_Γ_without_the_longitudinal_shift_in_cm⁻¹": 637}, "notes_on_the_results": {"notes": ["Optical vibrations at Γ in cm⁻¹, each with the element that has the largest share of its kinetic energy: 122 (×2, 68% Cu), 263 (48% Cu), 330 (×2, 100% O), 360 (×2, 84% O), 592 (77% O), 637 (100% O). In a polar crystal these are the transverse frequencies.", "Each element's frequency in cm⁻¹, if one of its atoms moved in every primitive cell, all in step, with the other atoms held, as a root mean square over sites and directions: Cu 212, In 165 and O 431. That leaves out the forces between an atom and its own copies, the nearest 3.3 Å away, so an atom that moved alone could be far faster. The root mean square of all the frequencies at Γ, with the three acoustic ones as zero, is 333 cm⁻¹."]}, "run_times": {"this_calculation": ["VASP, optB88-vdW forces in one displaced cell for Γ phonons, 4 runs (4 atoms, 864 k-points): 97 s to 2.6 min each on 16 vCPUs, summing to 7.5 min."]}}